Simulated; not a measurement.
{"formula": "YCo(CN)6", "space_group": "P6_3/mmc", "property": "electric field gradients and quadrupole couplings", "method": {"name": "r²SCAN", "program": "dft", "known_error": "In our tests on 74 crystals, 83 quadrupole couplings of various elements lay typically 10% from the measured ones, and within 25% four times in five, though small ones can be far off."}, "notes": ["The gradients are for atoms at rest. Vzz is the tensor's principal value of largest size. A coupling is the size of eQVzz/h, for the isotope's tabulated quadrupole moment Q (Stone, IAEA, INDC(NDS)-0833, 2021).", "The remaining notes are on the crystal's structure and ground state.", "The gap in r²SCAN is typically 20 to 30% too narrow, by our tests.", "r²SCAN puts the magnetic metals Cr, Fe and Co too low in energy beside many of their compounds, so this crystal's energy above the hull may be too high."], "values": {"sites": {"Y": {"Vzz_1e21_V_per_m2": -9.98, "asymmetry": 0.0}, "Co": {"Vzz_1e21_V_per_m2": -0.172, "asymmetry": 0.0, "Vzz_axis": "along c", "isotope": "59Co", "quadrupole_coupling_size_MHz": 1.75, "highest_NQR_line_MHz": 0.375}, "C": {"Vzz_1e21_V_per_m2": -5.65, "asymmetry": 0.05}, "N": {"Vzz_1e21_V_per_m2": -5.36, "asymmetry": 0.01, "isotope": "14N", "quadrupole_coupling_size_MHz": 2.65, "highest_NQR_line_MHz": 1.99}}}, "structure": {"cell": {"a": 7.413, "c": 13.001}, "sites": [["Y", "2c", "1/3", "2/3", 0.25], ["Co", "2a", 0, 0, 0], ["C", "12k", 0.1183, 0.2366, 0.0833], ["N", "12k", 0.191, 0.382, 0.136]], "relaxed_in": "r²SCAN", "starting_structure": "a calculated one from the Materials Cloud three-dimensional crystals database, as copied in the data set Massive Atomic Diversity"}, "ground_state": {"method": "r²SCAN", "program": "dft", "energy_above_hull_meV_per_atom": 235, "magnetic_order": "none"}, "notes_on_the_results": {"notes": ["By Löwdin's projections, Co's d orbitals hold 7.60 electrons, and dxy + dx²−y² − (dxz + dyz)/2 − dz² is 0.00, with z along the axis of Vzz. These counts move charge from anions to cations, so they compare only between sites with like neighbours, and to about 0.03 electron. A positive imbalance makes Vzz more positive, but uneven p orbitals, which aren't counted, often outweigh it."]}, "run_times": {"this_property": ["r²SCAN single point with electric field gradients (28 atoms, 75 k-points): 13 s on 4 vCPUs (AMD EPYC).", "r²SCAN single point (28 atoms, 75 k-points): 17 s on 4 vCPUs (AMD EPYC).", "Together these used 2.0 vCPU-minutes."]}}